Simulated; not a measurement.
{"material": "amorphous SiO₂/largely crystalline HfO₂ with an oxide layer of 50% La and 50% Li", "family": "dipole layers between amorphous silica and largely crystalline hafnia", "design": {"dopant": "La", "codopant": "Li", "share": 50}, "added_cations_1e14_per_cm2": {"La": 3.63, "Li": 3.63}, "method": "Learned potentials made this structure. NEP89 quenched the two films, and PET-MAD relaxed them, and then, with every mass set to 25 u, melted the middle of the stack at 5000 K, held it at 3200 K for 4.5 ps, cooled it to 1400 K in 9 ps and then to 100 K, and relaxed it. r²SCAN at 500 eV (PAW, Γ point, dipole correction) then relaxed it for up to 12 steps, towards 0.12 eV/Å. Atoms tagged 0 stayed where the potentials put them, and those tagged 2 moved as one body. The undoped stacks' and crystalline oxides' values were calculated beforehand in the DFT code, with the same PAW files. A threshold shift is the vacuum step of a blank, which is the same stack with a layer of HfO₂, less this stack's.", "check_against_measurements": "This method missed its check: for six elements, differences between mean shifts were 0.32 V off, where 0.25 was allowed and predicting no change gives 0.44. That supports a large change's direction, and not its size. The other quantities are unchecked. No measured shift was compared for Li.", "limits": "There is no silicon channel, gate metal or fixed charge, and the layer was put at the interface by hand. The potentials have no explicit long-range electrostatics. PET-MAD's energies favour large dipoles more than r²SCAN's do, so it probably exaggerates differences between layers. The slab's free faces can set its gap. The melt's height is fixed by an assumed volume for each oxide, which the added thickness mostly repeats.", "note": "This is one small glass. Its step scatters from glass to glass by 0.6 to 1.2 V, depending on the layer, so only the mean of many is a prediction. A state's shares are as the DFT code divides it among the atoms, and another division would give other shares.", "zero_of_the_shifts": "The blank only adds HfO₂ to HfO₂, which should shift nothing, yet its vacuum step lies 0.26 ± 0.05 V from that of the stack with no layer, for an unknown cause. So the zero of these shifts is unsure by about that much, and those from the blank were mostly more negative than the measured ones.", "threshold_shift_of_all_cells_V": {"mean": -0.989, "standard_error": 0.079, "cells": 128, "mean_from_the_stack_with_no_layer": -0.724}, "r2SCAN": {"vacuum_step_hafnia_less_silica_eV": -0.617, "slab_gap_eV": 4.278, "highest_filled_state_shares": {"O": 0.95, "Si": 0.0, "Hf": 0.05, "La": 0.0, "Li": 0.0}, "lowest_empty_state_shares": {"O": 0.4, "Si": 0.0, "Hf": 0.59, "La": 0.01, "Li": 0.0}, "threshold_shift_V": -0.933, "largest_force_left_eV_per_angstrom": 0.117, "dopants": {"La": {"effective_coordination_number": 5.29, "oxygen_bond_angstrom": 2.435, "share_of_its_oxygens_on_Si": 0.55, "share_of_its_oxygens_on_Hf": 0.65}, "Li": {"effective_coordination_number": 3.2, "oxygen_bond_angstrom": 1.941, "share_of_its_oxygens_on_Si": 0.77, "share_of_its_oxygens_on_Hf": 0.46}}, "Si_O_Si_bridges": 39, "oxygens_on_one_Si": 18, "O_O_bonds": 0}, "structure_from_the_learned_potentials": {"cell_angstrom": [10.5, 10.5, 28.0], "elements": "O O Si O O O O O O O Si O O O Si Si O O Si Si O O Si Si O O Si O Si Si O Si Si Si Si Si O Si Si O Si O Si O O O O O Si O O O O O O Si O O O O O O O Si O O Si O O O O O Hf O O Hf O O O O O Hf Hf Hf O Hf O O O O Hf O O O Hf O O Hf Hf O O O O O O O Hf O O O Hf Hf Hf O O O O O O O O Hf O O O Hf Hf Hf O Hf O Hf O O Hf O O O O Hf Hf Hf O O O La Li La O O Li O O La Li O O Li O La", "tags": "0101110100101101000010010111110001110000000001010000111101111101111110002112122122111122222122111122112112122111211221212211211212222112112212211111111111111111", "positions_angstrom": [[8.918, 8.432, 8.193], [7.245, 9.047, 16.599], [9.775, 1.052, 6.959], [7.926, 10.045, 10.083], [9.856, 8.322, 10.799], [5.697, 0.486, 11.042], [4.837, 8.443, 7.791], [0.259, 7.157, 13.092], [6.283, 1.078, 8.407], [0.777, 1.049, 6.372], [7.706, 2.592, 17.232], [5.702, 6.305, 5.363], [0.991, 10.45, 10.526], [5.04, 6.828, 9.84], [7.134, 6.383, 6.235], [2.403, 9.804, 10.935], [3.78, 4.45, 5.108], [2.109, 9.531, 5.247], [1.842, 8.138, 6.088], [5.511, 2.351, 7.761], [1.824, 8.605, 15.39], [2.535, 3.349, 7.061], [4.111, 5.93, 5.758], [7.85, 3.827, 10.185], [6.579, 3.515, 7.538], [1.978, 8.32, 11.432], [0.438, 1.323, 9.816], [0.883, 6.039, 10.735], [0.568, 7.414, 11.563], [8.57, 8.518, 9.776], [4.159, 5.885, 7.382], [8.142, 3.76, 7.261], [2.794, 3.078, 8.631], [0.362, 9.359, 15.606], [2.185, 5.034, 11.002], [1.379, 3.532, 13.575], [8.94, 2.442, 6.66], [2.239, 0.499, 5.945], [9.228, 8.556, 6.602], [8.087, 7.658, 5.833], [5.133, 6.892, 8.226], [8.111, 5.044, 6.235], [3.501, 2.99, 5.797], [4.367, 2.756, 8.83], [4.866, 2.257, 6.287], [10.146, 1.977, 11.023], [2.849, 6.98, 5.44], [6.542, 4.796, 10.137], [3.508, 9.333, 8.12], [3.264, 0.193, 7.226], [6.653, 6.576, 7.777], [2.259, 8.384, 7.657], [7.544, 7.37, 10.237], [3.354, 5.741, 11.769], [2.488, 4.394, 9.534], [4.849, 10.429, 12.333], [0.204, 7.961, 6.145], [1.58, 3.811, 11.944], [7.454, 2.24, 10.352], [6.206, 6.368, 12.264], [3.246, 0.157, 12.015], [1.698, 5.334, 19.311], [8.663, 4.085, 8.771], [6.824, 0.804, 9.938], [3.426, 9.634, 9.683], [8.604, 4.27, 11.518], [6.385, 6.312, 10.677], [1.783, 1.959, 9.183], [7.343, 3.637, 16.037], [9.102, 10.183, 6.35], [2.8, 1.732, 5.014], [9.939, 0.973, 8.579], [10.311, 8.073, 22.559], [2.829, 6.606, 16.954], [6.675, 6.075, 17.424], [6.81, 2.825, 22.561], [5.402, 3.958, 14.235], [1.564, 4.118, 22.933], [3.311, 1.35, 21.172], [4.72, 5.421, 19.32], [10.309, 9.324, 20.975], [3.311, 2.823, 22.559], [5.637, 5.152, 15.777], [8.301, 7.219, 16.738], [1.394, 3.36, 17.738], [6.842, 0.018, 14.989], [8.561, 1.679, 22.986], [3.311, 6.6, 21.174], [6.812, 6.6, 21.173], [8.559, 9.368, 22.933], [8.561, 5.487, 21.46], [3.455, 0.05, 16.564], [10.312, 6.602, 21.17], [1.56, 1.677, 22.984], [2.913, 7.053, 18.851], [4.618, 6.71, 14.896], [5.372, 0.026, 19.247], [10.387, 9.37, 18.87], [3.311, 8.074, 22.56], [5.06, 1.677, 22.985], [1.23, 7.955, 18.897], [7.58, 9.204, 13.714], [10.31, 1.351, 21.173], [1.819, 2.045, 13.991], [8.58, 5.248, 19.36], [5.061, 6.927, 22.985], [6.146, 7.711, 13.788], [6.81, 9.323, 20.977], [10.31, 4.074, 20.979], [4.043, 8.558, 18.107], [6.673, 4.824, 18.974], [3.692, 8.432, 16.101], [6.812, 8.072, 22.56], [7.327, 6.415, 14.96], [8.72, 0.219, 19.3], [5.056, 4.118, 22.934], [8.557, 4.12, 22.935], [9.864, 8.059, 15.76], [6.811, 1.35, 21.173], [0.011, 10.254, 14.346], [8.563, 6.927, 22.986], [5.061, 0.237, 21.46], [9.252, 2.828, 17.726], [7.294, 1.022, 16.887], [3.31, 4.074, 20.975], [3.451, 0.11, 18.551], [7.159, 9.887, 18.476], [1.559, 0.238, 21.458], [8.626, 8.254, 18.517], [5.06, 5.488, 21.461], [5.06, 9.368, 22.934], [8.559, 0.239, 21.46], [6.81, 4.072, 20.977], [2.455, 4.476, 14.384], [3.182, 3.863, 18.547], [1.559, 9.368, 22.931], [1.531, 0.168, 19.315], [5.26, 9.132, 15.063], [3.311, 9.322, 20.976], [10.311, 2.824, 22.561], [10.324, 4.462, 18.474], [1.56, 5.488, 21.461], [1.559, 6.927, 22.985], [3.718, 2.051, 18.535], [0.218, 10.191, 17.006], [9.401, 0.162, 12.566], [10.321, 3.8, 11.332], [7.971, 3.758, 13.723], [9.862, 5.717, 17.018], [6.684, 2.994, 18.425], [4.019, 5.163, 13.372], [10.377, 4.029, 13.972], [5.03, 8.815, 12.384], [3.709, 2.269, 15.157], [0.352, 1.657, 17.488], [5.248, 0.773, 13.692], [4.284, 4.122, 16.854], [3.895, 7.44, 11.431], [7.981, 1.407, 13.967], [0.932, 6.199, 15.137]]}, "structure_after_r2SCAN": {"cell_angstrom": [10.5, 10.5, 28.0], "elements": "O O Si O O O O O O O Si O O O Si Si O O Si Si O O Si Si O O Si O Si Si O Si Si Si Si Si O Si Si O Si O Si O O O O O Si O O O O O O Si O O O O O O O Si O O Si O O O O O Hf O O Hf O O O O O Hf Hf Hf O Hf O O O O Hf O O O Hf O O Hf Hf O O O O O O O Hf O O O Hf Hf Hf O O O O O O O O Hf O O O Hf Hf Hf O Hf O Hf O O Hf O O O O Hf Hf Hf O O O La Li La O O Li O O La Li O O Li O La", "tags": "0101110100101101000010010111110001110000000001010000111101111101111110002112122122111122222122111122112112122111211221212211211212222112112212211111111111111111", "positions_angstrom": [[8.918, 8.432, 8.193], [7.352, 9.266, 16.453], [9.775, 1.052, 6.959], [7.892, 10.038, 10.065], [9.858, 8.346, 10.766], [5.658, 0.567, 10.988], [4.837, 8.443, 7.791], [0.241, 7.125, 13.032], [6.283, 1.078, 8.407], [0.777, 1.049, 6.372], [7.773, 2.768, 17.151], [5.702, 6.305, 5.363], [0.958, 10.49, 10.525], [5.056, 6.832, 9.83], [7.134, 6.383, 6.235], [2.372, 9.844, 10.934], [3.78, 4.45, 5.108], [2.109, 9.531, 5.247], [1.842, 8.138, 6.088], [5.511, 2.351, 7.761], [1.906, 8.757, 15.184], [2.535, 3.349, 7.061], [4.111, 5.93, 5.758], [7.867, 3.829, 10.186], [6.579, 3.515, 7.538], [1.959, 8.364, 11.44], [0.46, 1.362, 9.782], [0.894, 6.08, 10.676], [0.564, 7.442, 11.526], [8.564, 8.518, 9.769], [4.159, 5.885, 7.382], [8.142, 3.76, 7.261], [2.794, 3.078, 8.631], [0.45, 9.524, 15.369], [2.201, 5.083, 10.953], [1.485, 3.651, 13.567], [8.94, 2.442, 6.66], [2.239, 0.499, 5.945], [9.228, 8.556, 6.602], [8.087, 7.658, 5.833], [5.133, 6.892, 8.226], [8.111, 5.044, 6.235], [3.501, 2.99, 5.797], [4.367, 2.756, 8.83], [4.866, 2.257, 6.287], [10.194, 2.116, 10.935], [2.849, 6.98, 5.44], [6.535, 4.774, 10.137], [3.508, 9.333, 8.12], [3.264, 0.193, 7.226], [6.653, 6.576, 7.777], [2.259, 8.384, 7.657], [7.564, 7.348, 10.216], [3.383, 5.815, 11.668], [2.462, 4.398, 9.499], [4.819, 10.528, 12.288], [0.204, 7.961, 6.145], [1.637, 3.869, 11.924], [7.501, 2.234, 10.352], [6.201, 6.41, 12.234], [3.214, 0.234, 11.982], [1.726, 5.596, 19.101], [8.663, 4.085, 8.771], [6.822, 0.823, 9.928], [3.394, 9.636, 9.68], [8.633, 4.331, 11.486], [6.392, 6.302, 10.658], [1.822, 1.922, 9.143], [7.414, 3.908, 16.04], [9.102, 10.183, 6.35], [2.8, 1.732, 5.014], [9.939, 0.973, 8.579], [10.357, 8.36, 22.322], [2.923, 6.803, 16.787], [6.704, 6.362, 17.271], [6.856, 3.112, 22.325], [5.524, 4.114, 14.174], [1.61, 4.405, 22.696], [3.357, 1.637, 20.935], [4.777, 5.668, 19.122], [10.355, 9.611, 20.739], [3.357, 3.11, 22.323], [5.706, 5.399, 15.639], [8.393, 7.425, 16.622], [1.453, 3.667, 17.487], [6.899, 0.194, 14.865], [8.607, 1.966, 22.749], [3.357, 6.888, 20.937], [6.858, 6.887, 20.936], [8.605, 9.655, 22.697], [8.607, 5.774, 21.224], [3.507, 0.191, 16.376], [10.358, 6.889, 20.933], [1.606, 1.964, 22.747], [2.998, 7.297, 18.668], [4.675, 6.898, 14.728], [5.398, 0.315, 19.043], [10.459, 9.662, 18.618], [3.357, 8.361, 22.324], [5.106, 1.964, 22.748], [1.346, 8.273, 18.653], [7.625, 9.392, 13.552], [10.356, 1.638, 20.936], [1.938, 2.189, 14.044], [8.6, 5.486, 19.136], [5.107, 7.214, 22.749], [6.234, 7.875, 13.66], [6.856, 9.61, 20.74], [10.356, 4.362, 20.742], [4.166, 8.76, 17.926], [6.714, 5.004, 18.734], [3.766, 8.604, 15.918], [6.858, 8.36, 22.324], [7.415, 6.597, 14.822], [8.756, 0.473, 19.073], [5.103, 4.405, 22.697], [8.603, 4.407, 22.699], [9.947, 8.247, 15.614], [6.857, 1.638, 20.937], [0.123, 10.337, 14.047], [8.609, 7.214, 22.749], [5.107, 0.524, 21.224], [9.34, 2.995, 17.585], [7.312, 1.239, 16.726], [3.356, 4.361, 20.739], [3.489, 0.303, 18.351], [7.196, 10.093, 18.322], [1.606, 0.525, 21.221], [8.722, 8.485, 18.365], [5.106, 5.775, 21.224], [5.106, 9.655, 22.697], [8.605, 0.526, 21.224], [6.856, 4.36, 20.741], [2.563, 4.64, 14.302], [3.225, 4.108, 18.377], [1.605, 9.655, 22.695], [1.561, 0.464, 19.092], [5.376, 9.272, 14.955], [3.357, 9.609, 20.74], [10.357, 3.111, 22.325], [10.367, 4.658, 18.333], [1.606, 5.775, 21.224], [1.606, 7.214, 22.749], [3.66, 2.257, 18.166], [0.306, 10.437, 16.726], [9.333, 0.341, 12.421], [10.365, 3.907, 11.341], [8.067, 3.983, 13.728], [9.912, 5.912, 16.873], [6.78, 3.116, 18.377], [4.146, 5.267, 13.237], [10.479, 4.124, 13.965], [5.023, 8.915, 12.308], [3.821, 2.442, 15.187], [0.443, 1.957, 17.05], [5.258, 0.897, 13.608], [4.415, 4.373, 16.772], [3.904, 7.526, 11.392], [8.022, 1.609, 13.886], [1.035, 6.329, 15.088]]}, "run_times": ["melt and quench of 2 cells with the learned potential PET-MAD, 64 runs (160 atoms): 3,018 to 5,734 s each on 4 vCPUs (AMD EPYC, Intel Xeon).", "r²SCAN relaxation, 128 runs (160 atoms): 147 to 932 s each on 16 vCPUs (AMD EPYC, Intel Xeon).", "HSE06 single point, 4 runs (160 atoms): 391 to 880 s each on 16 vCPUs (AMD EPYC, Intel Xeon)."]}